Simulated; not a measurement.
{"series": "The ions of TiF₃₋ₙ(NMe2)ₙ, in the gas", "what_changes": "the number of F ligands that NMe2 replaces, n", "about": "These values are gathered from the members' own records, and the series may have further members that aren't given here. A pair of members is compared in the methods that have both. The methods disagree on it if two put it in opposite orders, each by more than any stated margin, and it's otherwise too close to tell if one is within that margin. Signs are counted likewise. A percentage is null where the mean size is within the margin. Agreement between methods doesn't show that they're right.", "quantities": [{"quantity": "the vertical ionisation energy, in eV", "methods_and_checks": ["Single points in PySCF, in a triple-zeta basis with diffuse functions (quadruple zeta for CCSD(T)), on ωB97X-D3(BJ) structures, with a shared spin–orbit shift and, unless the value is vertical, zero-point energy. A member may never have been made. The check that follows covers only the members that are marked as within it. On 24 measured vertical ionisation energies of transition metals' compounds (d⁰ and d¹⁰ halides and oxides, metallocenes and two carbonyls), ωB97M-V is off by a mean of 0.22 eV (2.3%), which passes the limit of 5% that was set beforehand, as do its trends."], "members": [{"member": "TiF3", "note": "It's within the check. CCSD(T) is unsure, since its triples move it by 0.66 eV for this value.", "ωB97M-V": 9.87, "PBE0-D3(BJ)": 9.79, "r²SCAN-D4": 9.41, "B2GP-PLYP-D3(BJ)": 9.7, "CCSD(T)": 9.76}, {"member": "TiF2(NMe2)", "note": "In the reference determinant of CCSD(T), TiF2(NMe2)⁺ at the neutral's structure is a mixture of spins (⟨S²⟩ is 0.53, against 0.00 for a pure singlet), which makes CCSD(T) less sure.", "ωB97M-V": 7.82, "PBE0-D3(BJ)": 7.7, "r²SCAN-D4": 7.41, "B2GP-PLYP-D3(BJ)": 7.46, "CCSD(T)": 7.8}, {"member": "Ti(NMe2)3", "ωB97M-V": 6.0, "PBE0-D3(BJ)": 5.81, "r²SCAN-D4": 5.59, "B2GP-PLYP-D3(BJ)": 5.48}], "agreement": {"margin": 0.05, "all methods": {"on_each_member's_sign": {"agree": 3, "disagree": 0}, "on_each_pair's_order": {"agree": 3, "disagree": 0}}, "PBE0-D3(BJ) against ωB97M-V": {"on_each_member's_sign": {"agree": 3, "disagree": 0}, "on_each_pair's_order": {"agree": 3, "disagree": 0}, "mean_difference": -0.13, "mean_absolute_difference_as_percent_of_the_mean_size": 1.6, "mean_absolute_difference_in_changes_between_members_as_percent_of_their_mean_size": 2.8}, "r²SCAN-D4 against ωB97M-V": {"on_each_member's_sign": {"agree": 3, "disagree": 0}, "on_each_pair's_order": {"agree": 3, "disagree": 0}, "mean_difference": -0.427, "mean_absolute_difference_as_percent_of_the_mean_size": 5.4, "mean_absolute_difference_in_changes_between_members_as_percent_of_their_mean_size": 1.3}, "B2GP-PLYP-D3(BJ) against ωB97M-V": {"on_each_member's_sign": {"agree": 3, "disagree": 0}, "on_each_pair's_order": {"agree": 3, "disagree": 0}, "mean_difference": -0.35, "mean_absolute_difference_as_percent_of_the_mean_size": 4.4, "mean_absolute_difference_in_changes_between_members_as_percent_of_their_mean_size": 9.0}, "CCSD(T) against ωB97M-V": {"on_each_member's_sign": {"agree": 2, "disagree": 0}, "on_each_pair's_order": {"agree": 1, "disagree": 0}, "mean_difference": -0.065, "mean_absolute_difference_as_percent_of_the_mean_size": 0.7, "mean_absolute_difference_in_changes_between_members_as_percent_of_their_mean_size": 4.4}}}, {"quantity": "the adiabatic ionisation energy, in eV", "methods_and_checks": ["Single points in PySCF, in a triple-zeta basis with diffuse functions (quadruple zeta for CCSD(T)), on ωB97X-D3(BJ) structures, with a shared spin–orbit shift and, unless the value is vertical, zero-point energy. A member may never have been made. Each ion has the lowest form that any start reached. Other isomers weren't searched for, and may lie lower. The check that follows covers only the members that are marked as within it. On 23 measured adiabatic ionisation energies of transition metals' compounds (small oxides, carbonyls, Cp compounds and three monofluorides), ωB97M-V is off by a mean of 0.22 eV (2.9%), which passes the limit of 5% that was set beforehand, as do its trends."], "members": [{"member": "TiF3", "ωB97M-V": 9.47, "PBE0-D3(BJ)": 9.37, "r²SCAN-D4": 9.05, "B2GP-PLYP-D3(BJ)": 9.36, "CCSD(T)": 9.4}, {"member": "TiF2(NMe2)", "ωB97M-V": 7.59, "PBE0-D3(BJ)": 7.48, "r²SCAN-D4": 7.27, "B2GP-PLYP-D3(BJ)": 7.32, "CCSD(T)": 7.41}, {"member": "Ti(NMe2)3", "ωB97M-V": 5.76, "PBE0-D3(BJ)": 5.6, "r²SCAN-D4": 5.4, "B2GP-PLYP-D3(BJ)": 5.3}], "agreement": {"margin": 0.05, "all methods": {"on_each_member's_sign": {"agree": 3, "disagree": 0}, "on_each_pair's_order": {"agree": 3, "disagree": 0}}, "PBE0-D3(BJ) against ωB97M-V": {"on_each_member's_sign": {"agree": 3, "disagree": 0}, "on_each_pair's_order": {"agree": 3, "disagree": 0}, "mean_difference": -0.123, "mean_absolute_difference_as_percent_of_the_mean_size": 1.6, "mean_absolute_difference_in_changes_between_members_as_percent_of_their_mean_size": 1.6}, "r²SCAN-D4 against ωB97M-V": {"on_each_member's_sign": {"agree": 3, "disagree": 0}, "on_each_pair's_order": {"agree": 3, "disagree": 0}, "mean_difference": -0.367, "mean_absolute_difference_as_percent_of_the_mean_size": 4.8, "mean_absolute_difference_in_changes_between_members_as_percent_of_their_mean_size": 2.7}, "B2GP-PLYP-D3(BJ) against ωB97M-V": {"on_each_member's_sign": {"agree": 3, "disagree": 0}, "on_each_pair's_order": {"agree": 3, "disagree": 0}, "mean_difference": -0.28, "mean_absolute_difference_as_percent_of_the_mean_size": 3.7, "mean_absolute_difference_in_changes_between_members_as_percent_of_their_mean_size": 9.4}, "CCSD(T) against ωB97M-V": {"on_each_member's_sign": {"agree": 2, "disagree": 0}, "on_each_pair's_order": {"agree": 1, "disagree": 0}, "mean_difference": -0.125, "mean_absolute_difference_as_percent_of_the_mean_size": 1.5, "mean_absolute_difference_in_changes_between_members_as_percent_of_their_mean_size": 5.9}}}, {"quantity": "the adiabatic electron affinity, in eV", "methods_and_checks": ["Single points in PySCF, in a triple-zeta basis with diffuse functions (quadruple zeta for CCSD(T)), on ωB97X-D3(BJ) structures, with a shared spin–orbit shift and, unless the value is vertical, zero-point energy. A member may never have been made. Each ion has the lowest form that any start reached. Other isomers weren't searched for, and may lie lower. The check that follows covers only the members that are marked as within it. On 36 measured adiabatic electron affinities of transition metals' compounds (mostly oxides and carbonyls, with only two halides), ωB97M-V is off by a mean of 0.20 eV (9.8%), which passes the limit of 12% that was set beforehand, as do its trends."], "members": [{"member": "TiF3", "note": "In the reference determinant of CCSD(T), TiF3⁻ is a mixture of spins (⟨S²⟩ is 0.57, against 0.00 for a pure singlet), which makes CCSD(T) less sure.", "ωB97M-V": 1.07, "PBE0-D3(BJ)": 0.89, "r²SCAN-D4": 0.86, "B2GP-PLYP-D3(BJ)": 0.92, "CCSD(T)": 0.98}, {"member": "TiF2(NMe2)", "note": "The methods disagree on the spin of TiF2(NMe2)⁻: in CCSD(T) the singlet, at the neutral's structure, is 0.12 eV below the relaxed triplet that is given, in electronic energy. In CCSD(T) the vertical affinity is above the adiabatic one, by up to 0.12 eV in electronic energy, which a method's own lowest structures and states couldn't give. These are single points on ωB97X-D3(BJ)'s, so at least one of the two values is poor there. The singlet of TiF2(NMe2)⁻ lies too close to its triplet to be sure of its spin.", "ωB97M-V": 0.51, "PBE0-D3(BJ)": 0.51, "r²SCAN-D4": 0.36, "B2GP-PLYP-D3(BJ)": 0.43}, {"member": "Ti(NMe2)3", "note": "The singlet of Ti(NMe2)3⁻ lies too close to its triplet to be sure of its spin.", "ωB97M-V": 0.04, "PBE0-D3(BJ)": 0.08, "r²SCAN-D4": 0.01, "B2GP-PLYP-D3(BJ)": -0.04}]}, {"quantity": "the peak of the total cross section for ionisation by electrons, in Å²", "methods_and_checks": ["The binary-encounter-Bethe (BEB) model, on PySCF's Hartree–Fock orbitals with its threshold moved to DFT's ionisation energy, or on G₀W₀'s levels from ωB97X-D3(BJ). Both have core potentials beyond Ne. On 1 measured peak cross section of a transition metal's compound, BEB on Hartree–Fock's levels is off by 0.30 Å² (2.0%), but that is too few to judge."], "members": [{"member": "TiF3", "BEB on Hartree–Fock's levels": 5.73, "BEB on G₀W₀'s levels": 6.9}, {"member": "TiF2(NMe2)", "BEB on Hartree–Fock's levels": 12.2, "BEB on G₀W₀'s levels": 14.1}, {"member": "Ti(NMe2)3", "BEB on Hartree–Fock's levels": 27.1, "BEB on G₀W₀'s levels": 31.2}], "agreement": {"BEB on G₀W₀'s levels against BEB on Hartree–Fock's levels": {"on_each_member's_sign": {"agree": 3, "disagree": 0}, "on_each_pair's_order": {"agree": 3, "disagree": 0}, "mean_difference": 2.39, "mean_absolute_difference_as_percent_of_the_mean_size": 15.9, "mean_absolute_difference_in_changes_between_members_as_percent_of_their_mean_size": 13.7}}}, {"quantity": "the mean static electronic polarisability, in Å³", "methods_and_checks": ["ωB97M-V without its VV10 term, in PySCF, with all electrons in x2c-TZVPPall and diffuse functions. The polarisability is the electronic part alone, from the dipole in small static fields. The check that follows covers only the members that are marked as within it. On 16 measured polarisabilities (of hydrides, halides, three metallocenes and OsO4), ωB97M-V is off by a mean of 0.31 Å³ (3.6%), which passes the limit of 6% that was set beforehand, as do its trends."], "members": [{"member": "TiF3", "ωB97M-V": 4.68}, {"member": "TiF2(NMe2)", "ωB97M-V": 10.4}, {"member": "Ti(NMe2)3", "ωB97M-V": 22.3}]}]}